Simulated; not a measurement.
{"formula": "Sm3TaO7", "space_group": "C222_1", "property": "electric field gradients and quadrupole couplings", "method": {"name": "r²SCAN", "program": "our DFT code", "known_error": "In our tests on 74 crystals, 83 quadrupole couplings of various elements lay typically 10% from the measured ones, and within 25% four times in five, though small ones can be far off."}, "notes": ["The gradients are for atoms at rest. Vzz is the tensor's principal value of largest size. A coupling is the size of eQVzz/h, for the isotope's tabulated quadrupole moment Q (Stone, IAEA, INDC(NDS)-0833, 2021). A site's number counts its element's sites in the structure's order.", "Spin–orbit coupling is left out, which can move the gradients at and beside Ta. In our tests it moved some heavy elements' by next to nothing, and Bi's in Bi₂Se₃ by over half.", "Any hyperfine field from the 4f moments of Sm is left out.", "The remaining notes are on the crystal's structure and ground state.", "Sm is calculated as trivalent, with its 4f electrons held in the core, so their moment and levels are left out. Its PAW file is pslibrary's, regenerated with an added f projector that was set by agreement with VASP.", "Sm's empty 4f level may really lie below the conduction band, and narrow the gap.", "The gap in r²SCAN is usually too narrow, unless a real 4f level lies inside it.", "With spin–orbit coupling a gap in r²SCAN is usually too narrow, so it needn't be nearer the real one than the gap without.", "The ground state's values with spin–orbit coupling are our DFT code's without it, plus the changes that VASP finds in r²SCAN, since our DFT code can't add it with our PAW files that hold 4f electrons in the core."], "caution": "Some of these results are doubtful; see the notes after them.", "values": {"sites": {"Sm1": {"Vzz_1e21_V_per_m2": null}, "Sm2": {"Vzz_1e21_V_per_m2": null}, "Ta": {"Vzz_1e21_V_per_m2": 27.1, "asymmetry": 0.14, "isotope": "181Ta", "quadrupole_coupling_size_MHz": 2076, "highest_NQR_line_MHz": 444}, "O1": {"Vzz_1e21_V_per_m2": 0.92, "asymmetry": 0.53, "Vzz_axis": "at 72° to its shortest bond (to Sm)", "isotope": "17O", "quadrupole_coupling_size_MHz": 0.572, "highest_NQR_line_MHz": 0.164}, "O2": {"Vzz_1e21_V_per_m2": -1.43, "asymmetry": 0.02, "Vzz_axis": "at 83° to its shortest bond (to Ta)", "isotope": "17O", "quadrupole_coupling_size_MHz": 0.883, "highest_NQR_line_MHz": 0.265}, "O3": {"Vzz_1e21_V_per_m2": 2.19, "asymmetry": 0.98, "isotope": "17O", "quadrupole_coupling_size_MHz": 1.35, "highest_NQR_line_MHz": 0.36}, "O4": {"Vzz_1e21_V_per_m2": 1.71, "asymmetry": 0.67, "Vzz_axis": "at 67° to its shortest bond (to Ta)", "isotope": "17O", "quadrupole_coupling_size_MHz": 1.06, "highest_NQR_line_MHz": 0.296}, "O5": {"Vzz_1e21_V_per_m2": 1.17, "asymmetry": 0.42, "Vzz_axis": "at 56° to its shortest bond (to Ta)", "isotope": "17O", "quadrupole_coupling_size_MHz": 0.723, "highest_NQR_line_MHz": 0.21}}}, "structure": {"cell": {"a": 7.666, "b": 10.71, "c": 7.57}, "sites": [["Sm", "4a", 0.0338, 0, 0], ["Sm", "8c", 0.2325, 0.2687, 0.7588], ["Ta", "4a", 0.5016, 0, 0], ["O", "4b", 0, 0.1294, 0.25], ["O", "4b", 0, 0.5619, 0.25], ["O", "4b", 0, 0.8624, 0.25], ["O", "8c", 0.1758, 0.3733, 0.0412], ["O", "8c", 0.2013, 0.3787, 0.477]], "relaxed_in": "r²SCAN", "starting_structure": "a measured one from the Crystallography Open Database"}, "ground_state": {"method": "r²SCAN", "program": "our DFT code", "energy_above_hull_meV_per_atom": 0, "magnetic_order_without_4f_moments": "none"}, "notes_on_the_results": {"notes": ["In 10²¹ V/m², Vzz comes out as +22.1 (asymmetry 0.75) at Sm1 and −14.5 (asymmetry 0.90) at Sm2. That isn't given as a value, since the 4f electrons are frozen as a round shell, which leaves out their own gradient.", "By Löwdin's projections, O2's p orbital along the axis of Vzz holds 1.69 electrons, and the two across it 1.65 each on average; O3's p orbital along the axis of Vzz holds 1.65 electrons, and the two across it 1.68 each on average; O4's p orbital along the axis of Vzz holds 1.65 electrons, and the two across it 1.67 each on average. These counts move charge from anions to cations, so they compare only between sites with like neighbours, and to about 0.03 electron. In our tests an imbalance of under 0.2 electron followed the gradient poorly.", "Where the asymmetry is near 1, Vzz's sign and axis say little.", "The remaining notes are on the crystal's structure and ground state.", "The ground state's band edges weren't searched for again with spin–orbit coupling, so its gap with that may be too wide."]}, "run_times": {"this_property": ["Our DFT code, r²SCAN single point with electric field gradients (22 atoms, 128 k-points): 37 s on 4 vCPUs (AMD EPYC).", "Our DFT code, r²SCAN single point (22 atoms, 128 k-points): 50 s on 4 vCPUs (AMD EPYC).", "Together these used 5.8 vCPU-minutes."]}}